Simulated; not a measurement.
{"formula": "Sc8Cu2In", "space_group": "C2/m", "property": "magnetic ground state among collinear orders", "method": {"name": "r²SCAN", "program": "dft", "known_error": "On metals with no moment on V to Ni or in an f shell in our tests, it told rightly whether a magnet has a net moment or is an antiferromagnet in 4 of 7, gave moments to 7 of 18 that have no magnetic order, and made weak magnets' moments several times too large. Its competing phases and elements may have used any of our builds. Put on one zero, their energies agreed within 0.13 meV per atom in nine of ten, but about one magnetic run in fifty ended in another state."}, "notes": ["The moments are spins alone, and a site's is that within a sphere whose radius is about 0.4 of its atom's shortest bond.", "A label such as Sc1 counts that element's sites, in the structure's order.", "The polarisation is averaged over about 0.1 eV."], "caution": "Some of these results are doubtful; see the notes after them.", "structure": {"cell": {"a": 15.656, "b": 4.632, "c": 7.216, "beta": 115.2}, "sites": [["Sc", "4i", 0.1035, 0, 0.477], ["Sc", "4i", 0.1868, 0, 0.9752], ["Sc", "4i", 0.3228, 0, 0.7326], ["Sc", "4i", 0.4519, 0, 0.2529], ["Cu", "4i", 0.3097, 0, 0.3532], ["In", "2a", 0, 0, 0]], "relaxed_in": "r²SCAN", "starting_structure": "a calculated one from the Alexandria database"}, "values": {"magnetic_order": "ferromagnetic", "kind_of_order_is_decided_in_this_method": false, "net_moment_μB_per_formula_unit": 1.1, "magnetisation_T": 0.054, "site_moments_μB": {"Sc1": 0.08, "Sc3": 0.05, "Sc4": 0.15}, "spin_polarisation_at_fermi_level_percent": 4, "list_of_orders": [{"order": "parallel spins", "energy_meV_per_magnetic_atom": 0}, {"order": "spins opposed in none of the Sc4–Sc4 pairs at 4.63 Å and all at 6.24 Å", "energy_meV_per_magnetic_atom": 0.5}, {"order": "spins opposed in all of the Sc4–Sc4 pairs at 4.63 Å and half at 6.24 Å", "energy_meV_per_magnetic_atom": 3.4}, {"order": "no moments", "energy_meV_per_magnetic_atom": 7.6}]}, "ground_state": {"method": "r²SCAN", "program": "dft", "energy_above_hull_meV_per_atom": 45}, "notes_on_the_results": {"notes": ["By their coarse meshes of k-points, the list's energies can be several meV off.", "The magnetic order is undecided, since the lowest states are too close to rank with confidence. One of them has opposed spins and no net moment, and the values are for another. DFT often gives a metal weak moments that the real one lacks, so this one's may not be real.", "No state is clearly lower than this one, of those found from 13 collinear starts. The list's distances and energies, per magnetic atom, are from rougher runs with fewer k-points, on the structure relaxed from parallel spins. With the full k-points, and relaxed only where that promised a gain, the best other state lies 0.3 meV per magnetic atom higher. One rougher run, whose opposed spins are slight within the atomic spheres, ended 2.8 meV per magnetic atom above parallel spins, and isn't counted among the other states. The atoms that count as magnetic here are half of the Sc."]}}